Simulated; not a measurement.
{"series": "the step H in the O vacancy → the vacancy + H on a nearby anion, in a cell of charge +1, at the O vacancy of amorphous InGaZn₄O₇ in a stack of amorphous Al₂O₃ on amorphous InGaZn₄O₇, by its depth at interface 2, amorphous InGaZn₄O₇ over amorphous Al₂O₃", "what_changes": "its depth, and with it the local bonds and strain, which differ from site to site", "about": "These values are gathered from the members' own records, and the series may have further members that aren't given here. A pair of members is compared in the methods that have both. The methods disagree on it if two put it in opposite orders, each by more than any stated margin, and it's otherwise too close to tell if one is within that margin. Signs are counted likewise. A percentage is null where the mean size is within the margin. Agreement between methods doesn't show that they're right.", "quantities": [{"quantity": "the barrier from the start, in eV", "methods_and_checks": ["Plane-wave PAW DFT, with waves that fade out about a cutoff of 510 eV and end at 561, the one k-point (¼, ¼, ¼) and 0.01 eV of Gaussian smearing. A learned potential proposed each route, and r²SCAN and HSE06 each relaxed its ends and its elastic band, unless a member's note says otherwise. The other hybrids are single points on HSE06's path, and the other functionals on r²SCAN's. Each member has its own lowest route, so the partner atoms can differ, as well as what the series changes. A route has a start and an end. Each is this route's own local minimum, with the reactants or the products side by side, and their lowest form can lie well under it. Against 10 measured activation energies of H₂'s reaction with dangling bonds and of the H's loss, with zero-point terms, HSE06 was 0.35 eV off on average (16% of their size). That missed our marks, but beat predicting no change between like cases. The others' mean misses were: HISS 0.36 eV (17%), r²SCAN 0.39 eV (18%). At the Si and Ge of a channel, its barriers counted from H₂ in the gas were on average 0.33 eV too low (21%), and its energies to free an H atom 0.48 eV too high (18%). Some of the measured barriers count from H₂ dissolved in the oxide, which could move that first error by 0.1 eV (6%) either way. Those are all in Si, SiGe, SiC or SiO₂, and no other material's, passivant's or step's energy was checked."], "members": [{"member": "at a depth of 0.2 Å (O113, which was bonded to one Al, one In and one Zn)", "note": "In HSE06 and r²SCAN an atom over 5 Å away moves by over 0.4 Å between the ends, so the energies may include a change in the stack itself. The two paths differ in whether In21–O108, Zn60–O253, Al151–O225, In21–O271 and Zn60–O80 change, so some of the functionals' spread may come from that. HSE06's end relaxed to another structure than r²SCAN's, with an atom over 0.7 Å away, so their reaction energies and the barriers from there can't be compared.", "HSE06": 1.58, "HISS": 1.81, "r²SCAN": 1.45}, {"member": "at a depth of 1.4 Å (O226, which was bonded to two In and two Zn)", "note": "In r²SCAN another route's end, with the products placed otherwise, lies 0.09 eV under this one's, so the barrier from there is that much higher.", "HSE06": 1.74, "HISS": 2.01, "r²SCAN": 1.69}, {"member": "at a depth of 2.6 Å (O139, which was bonded to three In)", "note": "In r²SCAN another route's end, with the products placed otherwise, lies 0.08 eV under this one's, so the barrier from there is that much higher. The two paths differ in whether Zn43–O89 and Ga11–O108 change, so some of the functionals' spread may come from that.", "HSE06": 1.56, "HISS": 1.61, "r²SCAN": 1.65}, {"member": "at a depth of 6.7 Å (O71, which was bonded to one Ga, one In and one Zn)", "note": "In r²SCAN another route's end, with the products placed otherwise, lies 0.06 eV under this one's, so the barrier from there is that much higher. The two paths differ in whether Zn47–O108, Zn40–O136, Zn47–O139 and Zn60–O253 change, so some of the functionals' spread may come from that.", "HSE06": 1.44, "HISS": 1.75, "r²SCAN": 1.34}], "agreement": {"margin": 0.05, "all methods": {"on_each_member's_sign": {"agree": 4, "disagree": 0}, "on_each_pair's_order": {"agree": 3, "disagree": 2, "too_close_to_tell": 1}}, "HISS against HSE06": {"on_each_member's_sign": {"agree": 4, "disagree": 0}, "on_each_pair's_order": {"agree": 4, "disagree": 1, "too_close_to_tell": 1}, "mean_difference": 0.215, "mean_absolute_difference_as_percent_of_the_mean_size": 13.6, "mean_absolute_difference_in_changes_between_members_as_percent_of_their_mean_size": 89.1}, "r²SCAN against HSE06": {"on_each_member's_sign": {"agree": 4, "disagree": 0}, "on_each_pair's_order": {"agree": 4, "disagree": 0, "too_close_to_tell": 2}, "mean_difference": -0.0475, "mean_absolute_difference_as_percent_of_the_mean_size": 5.9, "mean_absolute_difference_in_changes_between_members_as_percent_of_their_mean_size": 77.2}}}, {"quantity": "the reverse barrier, in eV", "methods_and_checks": ["Plane-wave PAW DFT, with waves that fade out about a cutoff of 510 eV and end at 561, the one k-point (¼, ¼, ¼) and 0.01 eV of Gaussian smearing. A learned potential proposed each route, and r²SCAN and HSE06 each relaxed its ends and its elastic band, unless a member's note says otherwise. The other hybrids are single points on HSE06's path, and the other functionals on r²SCAN's. Each member has its own lowest route, so the partner atoms can differ, as well as what the series changes. A route has a start and an end. Each is this route's own local minimum, with the reactants or the products side by side, and their lowest form can lie well under it. Against 10 measured activation energies of H₂'s reaction with dangling bonds and of the H's loss, with zero-point terms, HSE06 was 0.35 eV off on average (16% of their size). That missed our marks, but beat predicting no change between like cases. The others' mean misses were: HISS 0.36 eV (17%), r²SCAN 0.39 eV (18%). At the Si and Ge of a channel, its barriers counted from H₂ in the gas were on average 0.33 eV too low (21%), and its energies to free an H atom 0.48 eV too high (18%). Some of the measured barriers count from H₂ dissolved in the oxide, which could move that first error by 0.1 eV (6%) either way. Those are all in Si, SiGe, SiC or SiO₂, and no other material's, passivant's or step's energy was checked."], "members": [{"member": "at a depth of 0.2 Å (O113, which was bonded to one Al, one In and one Zn)", "note": "The two functionals' paths differ, so only the values on HSE06's are given here. In HSE06 and r²SCAN an atom over 5 Å away moves by over 0.4 Å between the ends, so the energies may include a change in the stack itself. The two paths differ in whether In21–O108, Zn60–O253, Al151–O225, In21–O271 and Zn60–O80 change, so some of the functionals' spread may come from that. HSE06's end relaxed to another structure than r²SCAN's, with an atom over 0.7 Å away, so their reaction energies and the barriers from there can't be compared.", "HSE06": 1.89, "HISS": 2.2}, {"member": "at a depth of 1.4 Å (O226, which was bonded to two In and two Zn)", "note": "In r²SCAN another route's end, with the products placed otherwise, lies 0.09 eV under this one's, so the barrier from there is that much higher.", "HSE06": 0.88, "HISS": 0.92, "r²SCAN": 0.77}, {"member": "at a depth of 2.6 Å (O139, which was bonded to three In)", "note": "In r²SCAN another route's end, with the products placed otherwise, lies 0.08 eV under this one's, so the barrier from there is that much higher. The two paths differ in whether Zn43–O89 and Ga11–O108 change, so some of the functionals' spread may come from that.", "HSE06": 0.49, "HISS": 0.4, "r²SCAN": 0.48}, {"member": "at a depth of 6.7 Å (O71, which was bonded to one Ga, one In and one Zn)", "note": "In r²SCAN another route's end, with the products placed otherwise, lies 0.06 eV under this one's, so the barrier from there is that much higher. The two paths differ in whether Zn47–O108, Zn40–O136, Zn47–O139 and Zn60–O253 change, so some of the functionals' spread may come from that.", "HSE06": 1.69, "HISS": 1.77, "r²SCAN": 1.56}], "agreement": {"margin": 0.05, "all methods": {"on_each_member's_sign": {"agree": 4, "disagree": 0}, "on_each_pair's_order": {"agree": 6, "disagree": 0}}, "HISS against HSE06": {"on_each_member's_sign": {"agree": 4, "disagree": 0}, "on_each_pair's_order": {"agree": 6, "disagree": 0}, "mean_difference": 0.085, "mean_absolute_difference_as_percent_of_the_mean_size": 10.5, "mean_absolute_difference_in_changes_between_members_as_percent_of_their_mean_size": 24.8}, "r²SCAN against HSE06": {"on_each_member's_sign": {"agree": 3, "disagree": 0}, "on_each_pair's_order": {"agree": 3, "disagree": 0}, "mean_difference": -0.0833, "mean_absolute_difference_as_percent_of_the_mean_size": 8.2, "mean_absolute_difference_in_changes_between_members_as_percent_of_their_mean_size": 10.0}}}, {"quantity": "the reaction energy, in eV", "methods_and_checks": ["Plane-wave PAW DFT, with waves that fade out about a cutoff of 510 eV and end at 561, the one k-point (¼, ¼, ¼) and 0.01 eV of Gaussian smearing. A learned potential proposed each route, and r²SCAN and HSE06 each relaxed its ends and its elastic band, unless a member's note says otherwise. The other hybrids are single points on HSE06's path, and the other functionals on r²SCAN's. Each member has its own lowest route, so the partner atoms can differ, as well as what the series changes. A route has a start and an end. Each is this route's own local minimum, with the reactants or the products side by side, and their lowest form can lie well under it. Against 10 measured activation energies of H₂'s reaction with dangling bonds and of the H's loss, with zero-point terms, HSE06 was 0.35 eV off on average (16% of their size). That missed our marks, but beat predicting no change between like cases. The others' mean misses were: HISS 0.36 eV (17%), r²SCAN 0.39 eV (18%). At the Si and Ge of a channel, its barriers counted from H₂ in the gas were on average 0.33 eV too low (21%), and its energies to free an H atom 0.48 eV too high (18%). Some of the measured barriers count from H₂ dissolved in the oxide, which could move that first error by 0.1 eV (6%) either way. Those are all in Si, SiGe, SiC or SiO₂, and no other material's, passivant's or step's energy was checked."], "members": [{"member": "at a depth of 0.2 Å (O113, which was bonded to one Al, one In and one Zn)", "note": "The two functionals' paths differ, so only the values on HSE06's are given here. In HSE06 and r²SCAN an atom over 5 Å away moves by over 0.4 Å between the ends, so the energies may include a change in the stack itself. The two paths differ in whether In21–O108, Zn60–O253, Al151–O225, In21–O271 and Zn60–O80 change, so some of the functionals' spread may come from that. HSE06's end relaxed to another structure than r²SCAN's, with an atom over 0.7 Å away, so their reaction energies and the barriers from there can't be compared.", "HSE06": -0.32, "HISS": -0.39}, {"member": "at a depth of 1.4 Å (O226, which was bonded to two In and two Zn)", "note": "In r²SCAN another route's end, with the products placed otherwise, lies 0.09 eV under this one's, so the barrier from there is that much higher.", "HSE06": 0.87, "HISS": 1.09, "r²SCAN": 0.92}, {"member": "at a depth of 2.6 Å (O139, which was bonded to three In)", "note": "In r²SCAN another route's end, with the products placed otherwise, lies 0.08 eV under this one's, so the barrier from there is that much higher. The two paths differ in whether Zn43–O89 and Ga11–O108 change, so some of the functionals' spread may come from that.", "HSE06": 1.07, "HISS": 1.21, "r²SCAN": 1.16}, {"member": "at a depth of 6.7 Å (O71, which was bonded to one Ga, one In and one Zn)", "note": "In r²SCAN another route's end, with the products placed otherwise, lies 0.06 eV under this one's, so the barrier from there is that much higher. The two paths differ in whether Zn47–O108, Zn40–O136, Zn47–O139 and Zn60–O253 change, so some of the functionals' spread may come from that.", "HSE06": -0.25, "HISS": -0.02, "r²SCAN": -0.22}], "agreement": {"margin": 0.05, "all methods": {"on_each_member's_sign": {"agree": 3, "disagree": 0, "too_close_to_tell": 1}, "on_each_pair's_order": {"agree": 6, "disagree": 0}}, "HISS against HSE06": {"on_each_member's_sign": {"agree": 3, "disagree": 0, "too_close_to_tell": 1}, "on_each_pair's_order": {"agree": 6, "disagree": 0}, "mean_difference": 0.13, "mean_absolute_difference_as_percent_of_the_mean_size": 26.3, "mean_absolute_difference_in_changes_between_members_as_percent_of_their_mean_size": 18.5}, "r²SCAN against HSE06": {"on_each_member's_sign": {"agree": 3, "disagree": 0}, "on_each_pair's_order": {"agree": 3, "disagree": 0}, "mean_difference": 0.0567, "mean_absolute_difference_as_percent_of_the_mean_size": 7.8, "mean_absolute_difference_in_changes_between_members_as_percent_of_their_mean_size": 4.5}}}]}